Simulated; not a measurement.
{"series": "cyclo[CCCH2CH2CHCHCH2CH]* + O* → cyclo[CCCH2CH2CCHCH2CH]* + OH*, on the clean faces of conductors", "what_changes": "the face", "about": "These values are gathered from the members' own records, and the series may have further members that aren't given here. A pair of members is compared in the methods that have both. The methods disagree on it if two put it in opposite orders, each by more than any stated margin, and it's otherwise too close to tell if one is within that margin. Signs are counted likewise. A percentage is null where the mean size is within the margin. Agreement between methods doesn't show that they're right.", "quantities": [{"quantity": "the reaction's energy, in eV", "methods_and_checks": ["Plane-wave PAW DFT. rev-vdW-DF2 made the structures and vibrations, from starts that learned potentials proposed, and r²SCAN+rVV10, optB88-vdW and RPBE are single points on those structures. optB88-vdW is close kin to rev-vdW-DF2, so their agreement shows little, and RPBE has no dispersion, so it binds large fragments too weakly. A star marks what is adsorbed. Each fragment is alone in its cell on a clean face, where a film that grows is crowded and rough. Energies are electronic, with no zero-point energy unless they say so. Against 9 binding energies of H, O and small molecules on Ru, Rh and Ir, derived from measurements, the mean absolute error was 0.33 eV (29% of the mean size) in rev-vdW-DF2, 0.49 (43%) in r²SCAN+rVV10, 0.33 (29%) in optB88-vdW and 0.29 (25%) in RPBE. In rev-vdW-DF2, all of them were too strong. RPBE's error is mostly that of NH₃ and two alkanes, which it binds too weakly or not at all. In rev-vdW-DF2, 7 differences between them of over 0.2 eV (0.61 on average) were 25% off, and 100% had the right sign. So rev-vdW-DF2 missed our pass mark (0.2 eV and 25%, with differences under 50% off and 85% right in sign). Trends between faces are barely tested. No measured case had a halogen, a precursor or a large ligand, or was on Mo or a compound."], "members": [{"member": "Rh(211)", "rev-vdW-DF2": 0.22, "r²SCAN+rVV10": 0.15, "optB88-vdW": 0.25, "RPBE": 0.35}, {"member": "Ru(0001)", "rev-vdW-DF2": 0.58, "r²SCAN+rVV10": 0.66, "optB88-vdW": 0.59, "RPBE": 0.59}], "agreement": {"margin": 0.05, "all methods but RPBE": {"on_each_member's_sign": {"agree": 2, "disagree": 0}, "on_each_pair's_order": {"agree": 1, "disagree": 0}}, "all methods": {"on_each_member's_sign": {"agree": 2, "disagree": 0}, "on_each_pair's_order": {"agree": 1, "disagree": 0}}, "r²SCAN+rVV10 against rev-vdW-DF2": {"on_each_member's_sign": {"agree": 2, "disagree": 0}, "on_each_pair's_order": {"agree": 1, "disagree": 0}, "mean_difference": 0.005, "mean_absolute_difference_as_percent_of_the_mean_size": 18.8, "mean_absolute_difference_in_changes_between_members_as_percent_of_their_mean_size": 41.7}, "optB88-vdW against rev-vdW-DF2": {"on_each_member's_sign": {"agree": 2, "disagree": 0}, "on_each_pair's_order": {"agree": 1, "disagree": 0}, "mean_difference": 0.02, "mean_absolute_difference_as_percent_of_the_mean_size": 5.0, "mean_absolute_difference_in_changes_between_members_as_percent_of_their_mean_size": 5.6}, "RPBE against rev-vdW-DF2": {"on_each_member's_sign": {"agree": 2, "disagree": 0}, "on_each_pair's_order": {"agree": 1, "disagree": 0}, "mean_difference": 0.07, "mean_absolute_difference_as_percent_of_the_mean_size": 17.5, "mean_absolute_difference_in_changes_between_members_as_percent_of_their_mean_size": 33.3}}}, {"quantity": "the barrier, as the rise from the reactants to the highest of them, the top and the products, in eV", "methods_and_checks": ["Plane-wave PAW DFT. rev-vdW-DF2 made the structures and vibrations, from starts that learned potentials proposed, and r²SCAN+rVV10, optB88-vdW and RPBE are single points on those structures. optB88-vdW is close kin to rev-vdW-DF2, so their agreement shows little, and RPBE has no dispersion, so it binds large fragments too weakly. A star marks what is adsorbed. Each fragment is alone in its cell on a clean face, where a film that grows is crowded and rough. Energies are electronic, with no zero-point energy unless they say so. Against 15 barriers of small molecules on Ru, Rh, Ir and NiAl, derived from measurements (three are those of functionals that match molecular beams, one of them RPBE), the mean absolute error was 0.41 eV (46% of the mean size) in rev-vdW-DF2, 0.50 (55%) in r²SCAN+rVV10, 0.35 (39%) in optB88-vdW and 0.16 (18%) in RPBE. On average rev-vdW-DF2 put the 7 from the gas 0.56 eV (77%) too low, the 5 splittings on the surface 0.29 eV (31%) too low and the 3 recombinations 0.28 eV (22%) too high. In rev-vdW-DF2, 29 differences between them of over 0.2 eV (0.87 on average) were 58% off, and 86% had the right sign. So rev-vdW-DF2 missed our pass mark (0.2 eV and 25%, with differences under 50% off and 85% right in sign). RPBE met it. Trends between faces are barely tested. No measured case had a halogen, a precursor or a large ligand, or was on Mo or a silicide."], "members": [{"member": "Rh(211)", "rev-vdW-DF2": 1.7, "r²SCAN+rVV10": 1.77, "optB88-vdW": 1.68, "RPBE": 1.9}, {"member": "Ru(0001)", "rev-vdW-DF2": 1.42, "r²SCAN+rVV10": 1.54, "optB88-vdW": 1.46, "RPBE": 1.47}], "agreement": {"margin": 0.05, "all methods but RPBE": {"on_each_member's_sign": {"agree": 2, "disagree": 0}, "on_each_pair's_order": {"agree": 1, "disagree": 0}}, "all methods": {"on_each_member's_sign": {"agree": 2, "disagree": 0}, "on_each_pair's_order": {"agree": 1, "disagree": 0}}, "r²SCAN+rVV10 against rev-vdW-DF2": {"on_each_member's_sign": {"agree": 2, "disagree": 0}, "on_each_pair's_order": {"agree": 1, "disagree": 0}, "mean_difference": 0.095, "mean_absolute_difference_as_percent_of_the_mean_size": 6.1, "mean_absolute_difference_in_changes_between_members_as_percent_of_their_mean_size": 17.9}, "optB88-vdW against rev-vdW-DF2": {"on_each_member's_sign": {"agree": 2, "disagree": 0}, "on_each_pair's_order": {"agree": 1, "disagree": 0}, "mean_difference": 0.01, "mean_absolute_difference_as_percent_of_the_mean_size": 1.9, "mean_absolute_difference_in_changes_between_members_as_percent_of_their_mean_size": 21.4}, "RPBE against rev-vdW-DF2": {"on_each_member's_sign": {"agree": 2, "disagree": 0}, "on_each_pair's_order": {"agree": 1, "disagree": 0}, "mean_difference": 0.125, "mean_absolute_difference_as_percent_of_the_mean_size": 8.0, "mean_absolute_difference_in_changes_between_members_as_percent_of_their_mean_size": 53.6}}}]}